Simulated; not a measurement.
{"title": "Electromigration: the electrons' wind on dissolved Ti as it jumps into a vacancy of Ta", "method": "Plane-wave PAW DFT, at 570 eV with a Fermi–Dirac smearing of 0.1 eV and no spin–orbit coupling, in a cell of 64 sites at the cold lattice. r²SCAN relaxed this named jump's ends, from shaken starts, and its path, by a nudged elastic band of five images, and searched its start and top for lower electronic states. Other routes through the crystal weren't searched here. On a spline through that band, and with no further relaxation, 9 images (half of them by symmetry) gave self-consistent Hamiltonians on 5×5×5 k-points, which the program projected on s, p and d orbitals on 2×2×2. The highest energy is that of a parabola through the top three. The wind is from our own script, and not from that program. It sets each Hamiltonian into the infinite crystal, solves for the scattered waves at the Fermi level (broadened by 0.06 eV) to all orders, fills them as a current would with one relaxation time for all, and sums their work on the atom and its yielding neighbours. Between images it interpolates the Hamiltonians by a cubic, and takes more points of that wherever the force peaks. PBEsol, RPBE and LAK take the same path, scaled to each one's own volume of the crystal, and start from the same spin state. This is a jump in the bulk, whereas atoms in a thin line mostly move along its boundaries and faces. LAK's energies aren't given.", "our tests": "From cells of 64 sites to ones of 108 or 125, r²SCAN's K changed by 1 to 11% for the own atoms of Al, Cu and Mo, by 9 µΩ·cm (over half of a value near zero) for Rh's, and by 40% for Ni in NiAl. From about 100 sites to twice as many, it changed by 7% for that jump and by 4% for one of Al in CuAl2. Twice as many images changed it by 2% or less for Mn in Cu and Nb in Al3Nb, by 3 and 12 µΩ·cm (17% and nearly all, of values near zero) for Ir in IrAl and Rh in RhSi, and by 6 to 48% for Co in Cu, Rh, Ir, W and Co2Si, whose electronic state seems to switch on the way. A band of 11 images changed it by at most 5% in five crooked jumps, and twice the broadening raised Mo's by 11%. On unrelaxed jumps in PBEsol, a rough second route through the program's own linear response gave the force at the top within about 15% in Cu and Al and 35% in Mo. The single relaxation time is untested, and matters most where electrons and holes nearly cancel.", "lab check": "This method missed its lab check. Against 14 firmly measured effective charges times resistivities, nearly all in noble or simple metals, the main method had the wrong sign in 1 (sodium, whose cold cell distorted), and erred by a factor of 1.7 on average, with a wrong sign counted as tenfold. Against 14 less certain ones it had the wrong sign in 4, and the factor was 3.3. In transition metals its sign was wrong in 3 of 4. Most measurements include the direct force, and laboratories differ severalfold. We found none for Ru, Mo, Rh, Ir, W or a compound.", "host": {"formula": "Ta", "structure": "bcc", "space group": "Im-3m (229)", "a, b and c in r²SCAN, Å": [3.305, 3.305, 3.305]}, "jump": {"sites": "from the Ta site to another", "length, Å": 2.86, "in units of a, b and c": [0.5, 0.5, 0.5]}, "result": {"about": "K is the current's work over the whole jump, divided by the jump's length, the charge e and the current density. It's negative where the atom is pushed along the electrons' flow, towards the anode, and K over the metal's resistivity is the wind's part of this jump's effective charge Z*. The field's direct force isn't in it. An element's measured Z* combines all the jumps that carry it through the crystal, and a solute's also has the flow of vacancies around it.", "the wind's coefficient K, in µΩ·cm, for a current along the jump": {"r²SCAN": 55, "PBEsol": 60, "RPBE": 56, "LAK": 32}, "K with the Fermi level 0.05 eV lower and higher, in r²SCAN": [51, 59], "direction": "As calculated, with the current along the jump, the wind pushes it against the electrons' flow in each method, and their range is 55% of their mean. K's real sign may be the opposite, since this method often had the wrong sign against the few, uncertain measurements in transition metals.", "the size of its mean force at 10 MA/cm², in r²SCAN, eV/µm": 0.055, "the highest energy over the start, with no current, eV": {"r²SCAN": 0.6, "PBEsol": 0.53, "RPBE": 0.5}, "rates": {"about": "The common logarithm of (kT/h) exp(−E/kT), per second, for this jump once the vacancy is there, with the highest energy as E. The prefactor is assumed, so it may be a power of ten or two off. In our tests, larger cells changed such barriers by up to 7%, or by up to about 2.5 powers of ten at 105 °C.", "105 °C": {"r²SCAN": 4.9, "PBEsol": 5.8, "RPBE": 6.2}, "400 °C": {"r²SCAN": 8.7, "PBEsol": 9.2, "RPBE": 9.4}}}, "along the path, in r²SCAN": {"the atom's progress along the jump at each image, Å": [0.25, 0.53, 0.82, 1.12, 1.43, 1.74, 2.04, 2.33, 2.61], "energy at each image, eV": [0.0, 0.05, 0.21, 0.46, 0.6, 0.46, 0.21, 0.05, 0.0], "K in each stretch between images, µΩ·cm": [103, 69, 70, 29, 29, 70, 69, 102], "its nearest atoms in r²SCAN, Å": {"at the start": ["3 Ta at 2.85", "3 Ta at 2.92", "1 Ta at 3.07", "2 Ta at 3.08", "1 Ta at 3.10"], "at the top": ["6 Ta at 2.79"]}, "the whole defect's resistivity, µΩ·cm per at.%": {"by our script, with Ziman's formula, along the jump": {"at the start": 8.13, "at the middle image": 10.6}, "at the start, as a mean over directions": {"by that formula": 8.21, "by the program's own solver, in r²SCAN": 7.62}}}, "series": ["The electrons' wind on dissolved Ti in conductors for wiring", "The electrons' wind on atoms that jump 2.86 Å into a vacancy of Ta"], "structures, in r²SCAN": {"crystal": {"primitive vectors, Å": [[-1.6527, 1.6527, 1.6527], [1.6527, -1.6527, 1.6527], [1.6527, 1.6527, -1.6527]], "atoms, Å": ["Ta 0 0 0"], "supercell, in primitive vectors": [[4, 0, 0], [0, 4, 0], [0, 0, 4]]}, "the jump's two sites, Å": [[0.0, 0.0, 0.0], [1.6527, 1.6527, 1.6527]], "the atom and its nearest at the start, from its first site": ["Ti 0.145 0.144 0.146", "Ta 1.65 -1.755 1.65", "Ta -1.757 1.649 1.649", "Ta 1.65 1.648 -1.756", "Ta -1.622 -1.624 1.655", "Ta -1.623 1.653 -1.623", "Ta 1.655 -1.623 -1.622", "Ta 0.09 3.217 0.088", "Ta 3.22 0.089 0.087", "Ta 0.084 0.087 3.222", "Ta -1.644 -1.645 -1.645", "Ta -3.301 -0.012 -0.013", "Ta -0.011 -3.302 -0.011", "Ta -0.011 -0.012 -3.304", "Ta 3.21 0.085 3.213", "Ta 0.083 3.212 3.214", "Ta 3.216 3.214 0.08"], "the atom and its nearest at the top, from its first site": ["Ti 0.826 0.826 0.827", "Ta 0.021 0.023 3.373", "Ta 1.632 1.63 -1.72", "Ta 1.63 -1.722 1.631", "Ta 0.022 3.375 0.021", "Ta 3.376 0.022 0.022", "Ta -1.724 1.631 1.631", "Ta -1.54 1.568 -1.541", "Ta 3.192 0.085 3.193", "Ta 0.083 3.193 3.195", "Ta 1.569 -1.541 -1.542", "Ta -1.543 -1.543 1.571", "Ta 3.196 3.196 0.082", "Ta 3.256 3.254 3.252", "Ta -1.603 -1.601 -1.599", "Ta 1.653 5.023 1.653", "Ta 0 -3.37 0", "Ta 1.651 1.652 5.025", "Ta -3.372 0 0", "Ta 5.025 1.653 1.653", "Ta 0.002 0.001 -3.372"]}, "run_times": ["r²SCAN relaxation of the perfect crystal (1 atoms): 8 s on 8 vCPUs (AMD EPYC).", "r²SCAN relaxations and nudged elastic band in the DFT code, in which at least one calculation stopped for want of memory (63 atoms): 6,706 s on 16 vCPUs (Intel Xeon 6975P-C).", "r²SCAN relaxations and nudged elastic band in the DFT code (63 atoms): 227 s on one H100.", "r²SCAN single points along a jump, with their models in local orbitals, in the DFT code (63 atoms): 1,005 s on 16 vCPUs (AMD EPYC).", "PBEsol stresses of the perfect crystal, for its volume, in the DFT code (1 atoms): 8 s on 8 vCPUs (AMD EPYC).", "PBEsol single points along a jump, with their models in local orbitals, in the DFT code (63 atoms): 1,406 s on 16 vCPUs (Intel Xeon 6975P-C).", "RPBE stresses of the perfect crystal, for its volume, in the DFT code (1 atoms): 8 s on 8 vCPUs (AMD EPYC).", "RPBE single points along a jump, with their models in local orbitals, in the DFT code (63 atoms): 2,248 s on 16 vCPUs (Intel Xeon Platinum 8488C).", "LAK stresses of the perfect crystal, for its volume, in the DFT code (1 atoms): 8 s on 8 vCPUs (AMD EPYC).", "LAK single points along a jump, with their models in local orbitals, in the DFT code (63 atoms): 1,822 s on 16 vCPUs (Intel Xeon 6975P-C).", "r²SCAN residual resistivity in the DFT code (63 atoms): 276 s on 16 vCPUs (Intel Xeon)."]}